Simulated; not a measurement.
{"formula": "MnFe2", "space_group": "Immm", "property": "relaxed structure and formation energy", "method": {"name": "r²SCAN", "program": "dft", "known_error": "On magnetic metals in our tests, it missed measured formation enthalpies by 0.08 eV per atom and volumes by 2% on average. Its competing phases and elements may have used any of our builds. Put on one zero, their energies agreed within 0.13 meV per atom in nine of ten, but about one magnetic run in fifty ended in another state."}, "notes": ["A learned potential took the relaxation's first steps, and DFT finished it. No distortion of lower symmetry was looked for, except any that an order of spins or orbitals brings, so the crystal may be unstable against one.", "The hull is built from a list of measured and predicted phases of these elements, in the same method. Most of those were relaxed by a learned potential and then loosely by DFT, which in a few left the potential's cell as it was.", "In our tests the cohesive energies of 22 transition metals missed by 0.4 eV per atom on average, and a compound carries its elements' errors in proportion.", "The states at the Fermi level are averaged over about 0.1 eV.", "The formation energy is relative to antiferromagnetic δ-Mn (lower in r²SCAN than its usual form) and ferromagnetic bcc Fe.", "r²SCAN puts the magnetic metals Cr, Fe and Co too low in energy beside many of their compounds, so one that has been made can seem unstable, most of all where that element is among its competing phases. In our tests, the formation energies of CoSb, Co₂P, Zr₂Co, HfCo₂, FeGe, FeSi and Cr₃Si lay about 0.1 to 0.2 eV per atom above measured ones, but those of Pt's alloys with Cr or Fe (CrPt₃, FePt, FePt₃ and Fe₃Pt) lay about as far below.", "A non-collinear magnetic order, of which none was calculated, may be lower.", "r²SCAN can give a metal moments that are too large, or that the real one lacks, and can choose the wrong order.", "r²SCAN's large moments on Mn made several metals' volumes over 5% too large in our tests."], "caution": "Some of these results are doubtful; see the notes after them.", "structure": {"cell": {"a": 2.554, "b": 3.865, "c": 7.582}, "sites": [["Mn", "2a", 0, 0, 0], ["Fe", "4i", 0, 0, 0.3384]], "relaxed_in": "r²SCAN", "before_relaxation": {"source": "a calculated one from the Alexandria database", "space_group": "Immm", "cell": {"a": 2.471, "b": 3.55, "c": 7.561}, "sites": [["Mn", "2a", 0, 0, 0], ["Fe", "4i", 0, 0, 0.3343]]}}, "values": {"formation_energy_eV_per_atom": 0.14, "energy_above_hull_meV_per_atom": 140, "cohesive_energy_eV_per_atom": 4.05, "band_gap_eV": 0.0, "states_at_fermi_level_per_eV_per_atom": 0.67, "unenhanced_sommerfeld_coefficient_mJ_per_K2_per_mol_of_atoms": 1.58, "density_g_per_cm3": 7.39, "volume_Å3_per_atom": 12.47, "magnetic_order": "antiferromagnetic", "kind_of_order_is_decided_in_this_method": true, "net_moment_μB_per_formula_unit": 0.0, "dimensions_of_bonding": 3, "is_polar": false, "nearest_neighbours_Å": {"Fe–Fe": 2.45, "Mn–Mn": 2.55}, "neighbours": {"Mn": "2 Mn at 2.55 Å and 10 Fe (2 at 2.57 and 8 at 2.62 Å) [cuboctahedron]", "Fe": "7 Fe (1 at 2.45, 2 at 2.55 and 4 at 2.68 Å) and 5 Mn (1 at 2.57 and 4 at 2.62 Å) [cuboctahedron]"}, "lowest_mixture_of_other_formulas": [{"formula": "Fe", "share_of_atoms": 0.667}, {"formula": "Mn", "share_of_atoms": 0.333}], "energy_above_that_mixture_meV_per_atom": 140}, "notes_on_the_results": {"notes": ["Another structure of this formula, one from Alexandria in space group Cmcm, lies 21 meV per atom above the crystal.", "In its magnetic order, a distortion shifts atoms by up to 0.02 Å, which is averaged out in the structure that is given."]}, "run_times": {"relaxation_and_ground_state": ["The learned potential PET-OMat, first guess at the structure, which DFT may not use (3 atoms): 7 s on 4 vCPUs (Intel Xeon).", "r²SCAN single point, 21 runs (spin-polarised): from 4 s (6 atoms, 480 k-points, light settings) to 25 s (12 atoms, 240 k-points, light settings) on 4 vCPUs, summing to 3.6 min.", "r²SCAN single point (12 atoms, 1,296 k-points, spin-polarised): 28 s on 16 vCPUs (AMD EPYC).", "r²SCAN relaxation, 4 runs (3 atoms, spin-polarised): from 9 s (960 k-points, 5 steps) to 30 s (1,125 k-points, 10 steps) on 4 vCPUs, summing to 92 s.", "r²SCAN relaxation, 6 runs (spin-polarised): from 7 s (6 atoms, 525 k-points, 7 steps) to 27 s (3 atoms, 6,480 k-points, 6 steps) on 16 vCPUs, summing to 1.9 min.", "r²SCAN single point with band energies (12 atoms, 1,296 k-points, bands at 241 k-points, spin-polarised): 37 s on 16 vCPUs (AMD EPYC).", "Together these used 68 vCPU-minutes."]}}